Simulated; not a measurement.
{"formula": "C18H13N3O", "space_group": "P-1", "property": "relaxed structure and formation energy", "method": {"name": "r²SCAN+rVV10", "program": "dft", "known_error": "On molecular and organic crystals with hydrogen in our tests, none with a Hubbard U, it put 14 formation energies 0.1 eV per atom below their measured enthalpies, and made volumes 5% too small, on average. Its competing phases and elements may have used any of our builds. Put on one zero, their energies agreed within 0.13 meV per atom in nine of ten, but about one magnetic run in fifty ended in another state."}, "notes": ["The hull is built from a list of measured and predicted phases of these elements, in the same method. Most of those were relaxed by a learned potential and then loosely by DFT, which in a few left the potential's cell as it was.", "The formation energy leaves out zero-point energy, which matters with so much hydrogen.", "The cohesive energy is relative to free atoms, and not to free molecules.", "An organic compound can lie far above the hull and still keep, since its bonds change only over high barriers.", "The groups are judged by their atoms' distances, and leave out bonds to metals.", "A label such as C1 counts that element's sites, in the structure's order.", "The formation energy is relative to graphite, H₂ molecules, O₂ molecules and N₂ molecules.", "Our list of phases has no other structure of this formula, so none was compared.", "In a crystal of molecules, the gap in r²SCAN+rVV10 was typically 35 to 45% narrower than by G₀W₀ in our tests."], "values": {"formation_energy_eV_per_atom": -0.021, "energy_above_hull_meV_per_atom": 216, "cohesive_energy_eV_per_atom": 5.35, "band_gap_eV": 2.87, "gap_is_direct": false, "least_direct_gap_eV": 2.9, "density_g_per_cm3": 1.45, "volume_Å3_per_atom": 9.42, "magnetic_order": "none", "covalent_groups_of_non_metals_per_formula_unit": {"C18H13N3O": 1}, "dimensions_of_bonding": 0, "is_polar": false, "nearest_neighbours_Å": {"C–H": 1.08, "C–O": 1.23, "C–N": 1.3, "N–N": 1.36, "C–C": 1.37}, "neighbours": {"C1": "1 H at 1.09 Å, 1 N at 1.31 Å and 1 C at 1.41 Å (N–C–C 124°)", "C2, C3 and C15": "2 C at 1.37 to 1.49 Å and 1 N at 1.30 to 1.43 Å", "C4": "1 O at 1.23 Å, 1 N at 1.39 Å and 1 C at 1.46 Å", "C5, C6, C8, C9, C11, C12, C13, C17 and C18": "1 H at 1.08 Å and 2 C at 1.37 to 1.41 Å (C–C–C 118 to 120°)", "C7, C10 and C14": "3 C at 1.40 to 1.46 Å", "C16": "3 H at 1.09 Å and 1 C at 1.49 Å", "H1, H2, H3, H4, H5, H6, H7, H8, H9, H10, H11, H12 and H13": "1 C at 1.08 to 1.09 Å", "O": "1 C at 1.23 Å", "N1": "2 C at 1.31 and 1.35 Å (118° apart)", "N2": "1 N at 1.36 Å and 2 C at 1.39 and 1.43 Å", "N3": "1 C at 1.30 Å and 1 N at 1.36 Å (C–N–N 119°)"}, "lowest_mixture_of_other_formulas": [{"formula": "C", "share_of_atoms": 0.5}, {"formula": "NH3", "space_group": "P2_13", "share_of_atoms": 0.229, "formation_energy_eV_per_atom": -0.365, "structure_is_from": "the Materials Project"}, {"formula": "NH3·H2O", "space_group": "Pbca", "share_of_atoms": 0.2, "formation_energy_eV_per_atom": -0.675}, {"formula": "CH4", "space_group": "I-43m", "share_of_atoms": 0.071, "formation_energy_eV_per_atom": -0.258, "structure_is_from": "the Materials Project"}], "energy_above_that_mixture_meV_per_atom": 216}, "structure": {"cell": {"a": 7.876, "b": 8.436, "c": 10.593, "alpha": 77.14, "beta": 73.96, "gamma": 85.77}, "sites": [["C", "2i", 0.0233, 0.4966, 0.1615], ["C", "2i", 0.028, 0.2304, 0.6152], ["C", "2i", 0.0563, 0.3618, 0.67], ["C", "2i", 0.0834, 0.9902, 0.1941], ["C", "2i", 0.1068, 0.6218, 0.771], ["C", "2i", 0.1227, 0.2163, 0.4884], ["C", "2i", 0.1899, 0.476, 0.5917], ["C", "2i", 0.2133, 0.6075, 0.6475], ["C", "2i", 0.2301, 0.1959, 0.9966], ["C", "2i", 0.2366, 0.0892, 0.1166], ["C", "2i", 0.2532, 0.3307, 0.4111], ["C", "2i", 0.2874, 0.4574, 0.4621], ["C", "2i", 0.3761, 0.2887, 0.9223], ["C", "2i", 0.3906, 0.0735, 0.1613], ["C", "2i", 0.3908, 0.9581, 0.2842], ["C", "2i", 0.4519, 0.063, 0.6612], ["C", "2i", 0.4617, 0.8325, 0.9163], ["C", "2i", 0.4699, 0.7255, 0.0343], ["H", "2i", 0.1118, 0.4855, 0.0648], ["H", "2i", 0.0955, 0.1169, 0.4477], ["H", "2i", 0.1182, 0.7232, 0.8156], ["H", "2i", 0.1116, 0.2005, 0.9629], ["H", "2i", 0.3121, 0.6973, 0.5895], ["H", "2i", 0.3255, 0.3183, 0.3105], ["H", "2i", 0.3328, 0.0916, 0.7345], ["H", "2i", 0.3397, 0.8478, 0.886], ["H", "2i", 0.3719, 0.3713, 0.8287], ["H", "2i", 0.3855, 0.5477, 0.4028], ["H", "2i", 0.3533, 0.6576, 0.0957], ["H", "2i", 0.4239, 0.9507, 0.6354], ["H", "2i", 0.4744, 0.1593, 0.5712], ["O", "2i", 0.059, 0.0001, 0.8336], ["N", "2i", 0.0481, 0.6228, 0.2079], ["N", "2i", 0.1082, 0.8826, 0.3075], ["N", "2i", 0.2562, 0.8665, 0.3524]], "relaxed_in": "r²SCAN+rVV10", "before_relaxation": {"source": "a measured one from the Crystallography Open Database", "space_group": "P-1", "cell": {"a": 7.953, "b": 8.491, "c": 10.885, "alpha": 77.06, "beta": 74.11, "gamma": 86.28}, "sites": [["C", "2i", 0.0205, 0.4957, 0.1681], ["C", "2i", 0.0267, 0.2285, 0.6187], ["C", "2i", 0.0543, 0.3613, 0.6692], ["C", "2i", 0.0848, 0.9906, 0.1929], ["C", "2i", 0.1071, 0.6217, 0.7631], ["C", "2i", 0.1201, 0.2112, 0.498], ["C", "2i", 0.186, 0.4748, 0.5917], ["C", "2i", 0.2097, 0.6071, 0.6435], ["C", "2i", 0.2305, 0.1949, 0.9986], ["C", "2i", 0.2375, 0.0898, 0.115], ["C", "2i", 0.249, 0.3259, 0.4205], ["C", "2i", 0.2814, 0.4541, 0.4662], ["C", "2i", 0.3738, 0.2877, 0.9249], ["C", "2i", 0.389, 0.076, 0.159], ["C", "2i", 0.3896, 0.9617, 0.2789], ["C", "2i", 0.4544, 0.0562, 0.6663], ["C", "2i", 0.4652, 0.8288, 0.9189], ["C", "2i", 0.4743, 0.7248, 0.0332], ["H", "2i", 0.0918, 0.4831, 0.0852], ["H", "2i", 0.099, 0.1217, 0.4654], ["H", "2i", 0.1218, 0.7101, 0.7994], ["H", "2i", 0.127, 0.2028, 0.97], ["H", "2i", 0.2967, 0.6856, 0.5953], ["H", "2i", 0.3135, 0.3132, 0.3359], ["H", "2i", 0.3504, 0.08, 0.7323], ["H", "2i", 0.3603, 0.8368, 0.892], ["H", "2i", 0.3691, 0.3602, 0.8456], ["H", "2i", 0.3687, 0.5302, 0.4134], ["H", "2i", 0.3758, 0.6605, 0.0845], ["H", "2i", 0.4365, 0.9554, 0.6419], ["H", "2i", 0.4746, 0.1447, 0.5887], ["O", "2i", 0.0568, 0.0002, 0.8337], ["N", "2i", 0.0479, 0.6225, 0.2111], ["N", "2i", 0.1089, 0.8856, 0.3032], ["N", "2i", 0.2572, 0.8698, 0.3476]]}}, "measured": ["Measured at 150 K: a = 7.953 Å, b = 8.491 Å, c = 10.885 Å, α = 77.06°, β = 74.11° and γ = 86.28° (Acta Crystallographica E, 2002; COD 2201343). The relaxed volume is 4.3% smaller. In the measured cell, the relaxed fractional coordinates put every atom but H within 0.11 Å of its measured place, and every H within 0.27 Å. A measured place of H is often rough, above all where it was found with X-rays, which hardly see H and put it too near the atom that it is bonded to."], "notes_on_the_results": {"notes": ["DFT reaches this structure both by itself and after a learned potential has taken the relaxation's first steps. No distortion of lower symmetry was looked for, except any that an order of spins or orbitals brings, so the crystal may be unstable against one.", "The strongest bonds, judged by their lengths, form separate C₁₈H₁₃ON₃ groups, and the shortest contact between those is H–O at 2.23 Å. Between atoms other than H it is C–O at 3.14 Å.", "No moments survive from a start with parallel spins.", "The band gap is indirect, from the zone-boundary point k = (0, 0.5, 0) to the zone-boundary point k = (0.5, 0.5, 0). The least direct gap lies at the zone-boundary point k = (0, 0, 0.5). Here k is in the reciprocal axes of the conventional cell."]}, "run_times": {"relaxation_and_ground_state": ["The learned potential PET-MAD, first guess at the structure, which DFT may not use (70 atoms): 43 s on 4 vCPUs (Intel Xeon).", "r²SCAN+rVV10 single point, 2 runs (70 atoms, spin-polarised): 19 s (12 k-points) and 23 s (18 k-points) on 16 vCPUs (Intel Xeon).", "r²SCAN+rVV10 relaxation, 4 runs (70 atoms): from 15 s (18 k-points, 2 steps) to 51 s (12 k-points, 14 steps) on 16 vCPUs (Intel Xeon), summing to 2.4 min.", "r²SCAN+rVV10 single point with band energies, 3 runs (70 atoms, 18 k-points): from 17 s (bands at 15 k-points) to 34 s (bands at 54 k-points) on 16 vCPUs (Intel Xeon), summing to 84 s.", "Together these used 74 vCPU-minutes."]}}